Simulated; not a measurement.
{"material": "amorphous SiO₂/largely crystalline HfO₂ with an oxide layer of 50% Gd and 50% Ho", "family": "dipole layers between amorphous silica and largely crystalline hafnia", "design": {"dopant": "Ho", "codopant": "Gd", "share": 50}, "added_cations_1e14_per_cm2": {"Gd": 3.63, "Ho": 3.63}, "method": "Learned potentials made this structure. NEP89 quenched the two films, and PET-MAD relaxed them, and then, with every mass set to 25 u, melted the middle of the stack at 5000 K, held it at 3200 K for 4.5 ps, cooled it to 1400 K in 9 ps and then to 100 K, and relaxed it. r²SCAN in VASP at 420 eV (PAW, Γ point, dipole correction) then relaxed it for up to 12 steps, towards 0.12 eV/Å. Atoms tagged 0 stayed where the potentials put them, and those tagged 2 moved as one body. A threshold shift is the vacuum step of a blank, which is the same stack with a layer of HfO₂, less this stack's. The learned potential is poor for open 4f shells, so it melted Y in place of Gd, and only the DFT relaxation tells the two apart. There Gd is trivalent, with its 4f electrons held in the core, so their levels are left out of the gap. The learned potential is poor for open 4f shells, so it melted Y in place of Ho, and only the DFT relaxation tells the two apart. There Ho is trivalent, with its 4f electrons held in the core, so their levels are left out of the gap. Our DFT code has no PAW file of Eu, Gd or Yb with 4f in the core, so VASP calculated these cells. The undoped ones are our DFT code's.", "check_against_measurements": "This method missed its check: for six elements, differences between mean shifts were 0.32 V off, where 0.25 was allowed and predicting no change gives 0.44. That supports a large change's direction, and not its size. The other quantities are unchecked. Measured with Gd alone, in other stacks: about −0.35 V from a cap of unknown dose, though +0.11 V without the gate's silicon overlayer (Caraveo-Frescas et al., Applied Physics Letters, 2012). No measured shift was compared for Ho.", "limits": "There is no silicon channel, gate metal or fixed charge, and the layer was put at the interface by hand. The potentials have no explicit long-range electrostatics. PET-MAD's energies favour large dipoles more than r²SCAN's do, so it probably exaggerates differences between layers. The slab's free faces can set its gap. The melt's height is fixed by an assumed volume for each oxide, which the added thickness mostly repeats.", "note": "This is one small glass. Its step scatters from glass to glass by 0.6 to 1.2 V, depending on the layer, so only the mean of many is a prediction. A state's shares are of its weight inside VASP's PAW spheres, and another division would give other shares.", "caution": "Some of these results are doubtful; see the notes after them.", "zero_of_the_shifts": "The blank only adds HfO₂ to HfO₂, which should shift nothing, yet its vacuum step lies 0.26 ± 0.05 V from that of the stack with no layer, for an unknown cause. So the zero of these shifts is unsure by about that much, and those from the blank were mostly more negative than the measured ones.", "threshold_shift_of_all_cells_V": {"mean": -0.358, "standard_error": 0.07, "cells": 127, "mean_from_the_stack_with_no_layer": -0.099}, "r2SCAN": {"vacuum_step_hafnia_less_silica_eV": -0.015, "slab_gap_eV": 3.949, "highest_filled_state_shares": {"O": 0.94, "Si": 0.0, "Hf": 0.06, "Ho": 0.0, "Gd": 0.0}, "lowest_empty_state_shares": {"O": 0.37, "Si": 0.14, "Hf": 0.19, "Ho": 0.09, "Gd": 0.22}, "threshold_shift_V": -1.847, "largest_force_left_eV_per_angstrom": 0.184, "dopants": {"Gd": {"effective_coordination_number": 5.14, "oxygen_bond_angstrom": 2.276, "share_of_its_oxygens_on_Si": 0.67, "share_of_its_oxygens_on_Hf": 0.44}, "Ho": {"effective_coordination_number": 5.1, "oxygen_bond_angstrom": 2.237, "share_of_its_oxygens_on_Si": 0.36, "share_of_its_oxygens_on_Hf": 0.73}}, "Si_O_Si_bridges": 40, "oxygens_on_one_Si": 16, "O_O_bonds": 0}, "structure_from_the_learned_potentials": {"cell_angstrom": [10.5, 10.5, 29.0], "elements": "O O O O Si O Si O O O O O Si O O Si Si Si O Si Si O O O Si O Si O O Si O O O Si O O O O O Si Si O O Si O O O O O Si Si O O O O O O Si Si O Si O O O Si Si O O Si O O Si O Hf Hf O O O O O O O O O O O O Hf O O Hf Hf O O O Hf Hf O O Hf O Hf Hf O Hf Hf Hf Hf O O Hf O Hf O O O O O O O O O O Hf O O O O Hf Hf Hf Hf O O O O Hf O Hf O O Hf O O O Ho Ho Gd Ho O Gd O O O O O O O Ho O O O Gd Gd", "tags": "01001111001000010100011011110001001000001110110010001011111100011010110121211222221112211222122211121112112111222212111121112122211212222221211111111111111111111111", "positions_angstrom": [[7.958, 3.794, 7.603], [6.206, 8.802, 10.081], [5.118, 6.359, 5.303], [9.864, 5.05, 6.052], [2.879, 9.768, 9.448], [0.662, 2.865, 9.61], [2.894, 4.956, 10.876], [5.334, 0.499, 11.379], [9.252, 0.925, 7.754], [0.346, 1.408, 5.621], [4.302, 5.594, 11.258], [6.62, 9.999, 7.617], [1.799, 3.466, 8.565], [5.679, 4.941, 7.392], [5.818, 0.955, 5.444], [8.371, 6.123, 11.891], [1.825, 1.175, 6.299], [6.646, 10.133, 10.964], [1.164, 7.209, 6.51], [4.845, 2.131, 5.995], [5.746, 4.946, 5.759], [6.429, 3.546, 9.681], [5.433, 3.028, 12.096], [1.703, 10.051, 6.304], [0.843, 1.441, 10.336], [1.799, 7.609, 12.596], [7.426, 6.58, 14.631], [7.986, 2.562, 11.736], [5.318, 7.782, 7.632], [0.31, 5.913, 7.084], [3.46, 8.271, 5.958], [2.122, 4.4, 12.217], [8.858, 8.914, 8.783], [5.643, 9.071, 8.566], [1.996, 6.21, 10.286], [2.117, 8.838, 8.383], [7.311, 4.863, 5.294], [4.976, 3.59, 5.243], [1.847, 2.175, 7.587], [2.095, 8.552, 6.785], [9.504, 7.545, 9.398], [7.561, 0.462, 9.888], [3.487, 1.299, 13.008], [9.296, 1.217, 6.125], [7.032, 7.946, 15.439], [2.997, 3.906, 9.577], [4.357, 10.012, 8.884], [9.771, 6.56, 8.109], [10.471, 1.668, 14.368], [6.4, 3.652, 8.076], [5.002, 7.804, 6.032], [8.697, 2.614, 5.549], [8.465, 6.86, 10.438], [8.28, 0.032, 5.575], [10.036, 0.441, 10.164], [8.722, 5.88, 15.199], [9.78, 5.735, 12.482], [8.882, 0.03, 9.048], [5.054, 1.544, 12.617], [0.263, 8.047, 10.311], [6.719, 10.214, 5.98], [3.318, 1.574, 5.721], [5.481, 2.404, 7.505], [0.828, 1.6, 11.926], [10.306, 0.182, 15.0], [8.514, 4.124, 6.106], [2.162, 0.655, 9.802], [6.064, 8.851, 5.355], [6.784, 3.51, 11.269], [7.157, 5.031, 11.731], [1.253, 4.799, 7.816], [1.665, 7.61, 10.991], [6.297, 2.376, 21.934], [1.157, 5.792, 19.745], [7.762, 2.374, 23.326], [0.584, 5.427, 17.868], [7.681, 1.986, 18.79], [1.044, 5.877, 21.937], [1.044, 9.381, 21.933], [1.046, 2.38, 21.943], [9.02, 9.39, 21.736], [3.808, 7.63, 23.693], [10.327, 4.284, 20.196], [10.425, 7.529, 20.1], [1.824, 9.376, 18.31], [6.614, 4.122, 23.756], [3.771, 9.391, 21.737], [9.167, 9.086, 19.608], [2.521, 0.916, 19.65], [3.806, 4.128, 23.703], [5.184, 7.625, 22.227], [7.766, 5.873, 23.325], [1.13, 4.202, 15.147], [1.369, 7.629, 23.746], [9.022, 2.377, 21.744], [5.178, 0.627, 22.226], [3.817, 2.495, 19.639], [5.092, 0.803, 20.138], [8.752, 7.909, 17.9], [10.428, 0.63, 22.228], [10.158, 0.283, 19.718], [4.418, 5.158, 15.738], [6.259, 0.719, 18.488], [6.619, 7.624, 23.752], [4.272, 5.794, 19.18], [6.737, 9.788, 14.433], [7.766, 9.378, 23.322], [1.046, 0.804, 18.301], [7.297, 9.586, 19.174], [3.223, 4.98, 17.334], [2.516, 5.877, 23.322], [6.293, 9.376, 21.937], [2.515, 2.378, 23.331], [9.054, 4.128, 23.7], [2.311, 1.888, 17.002], [1.362, 0.627, 23.755], [0.133, 10.431, 16.579], [8.433, 4.891, 17.902], [2.657, 7.118, 19.345], [0.067, 2.665, 17.944], [9.053, 0.626, 23.701], [0.523, 7.11, 15.772], [5.085, 4.139, 20.047], [9.513, 6.337, 16.985], [6.611, 0.627, 23.752], [6.328, 10.452, 16.375], [3.804, 0.63, 23.699], [1.366, 4.131, 23.757], [10.431, 7.63, 22.224], [9.022, 3.396, 18.953], [3.446, 9.15, 19.574], [10.43, 4.126, 22.232], [2.524, 4.229, 19.561], [9.021, 5.879, 21.74], [9.058, 7.631, 23.693], [3.774, 5.874, 21.74], [2.515, 9.381, 23.321], [3.771, 2.382, 21.745], [5.178, 4.123, 22.231], [4.654, 9.554, 18.12], [6.295, 5.872, 21.941], [1.627, 3.796, 16.993], [5.037, 7.598, 19.954], [4.866, 2.119, 17.904], [5.149, 8.817, 13.394], [6.357, 8.174, 17.677], [5.069, 6.666, 12.869], [1.881, 2.751, 13.596], [4.306, 1.291, 15.933], [3.844, 3.344, 15.117], [9.189, 1.052, 12.49], [3.367, 9.912, 15.331], [6.118, 5.613, 14.6], [0.9, 9.714, 14.253], [5.339, 6.236, 17.457], [8.764, 10.32, 14.519], [5.844, 1.11, 13.982], [7.557, 7.066, 13.041], [0.917, 6.021, 13.888], [7.529, 9.94, 12.302], [3.471, 6.326, 14.501], [2.808, 8.844, 10.797], [2.996, 9.582, 13.251], [1.757, 8.794, 16.246]]}, "structure_after_r2SCAN": {"cell_angstrom": [10.5, 10.5, 29.0], "elements": "O O O O Si O Si O O O O O Si O O Si Si Si O Si Si O O O Si O Si O O Si O O O Si O O O O O Si Si O O Si O O O O O Si Si O O O O O O Si Si O Si O O O Si Si O O Si O O Si O Hf Hf O O O O O O O O O O O O Hf O O Hf Hf O O O Hf Hf O O Hf O Hf Hf O Hf Hf Hf Hf O O Hf O Hf O O O O O O O O O O Hf O O O O Hf Hf Hf Hf O O O O Hf O Hf O O Hf O O O Ho Ho Gd Ho O Gd O O O O O O O Ho O O O Gd Gd", "tags": "01001111001000010100011011110001001000001110110010001011111100011010110121211222221112211222122211121112112111222212111121112122211212222221211111111111111111111111", "positions_angstrom": [[7.958, 3.794, 7.603], [6.241, 8.766, 10.047], [5.118, 6.359, 5.303], [9.864, 5.05, 6.052], [2.884, 9.749, 9.456], [0.661, 2.854, 9.6], [2.937, 4.907, 10.84], [5.388, 0.42, 11.34], [9.252, 0.925, 7.754], [0.346, 1.408, 5.621], [4.344, 5.544, 11.213], [6.62, 9.999, 7.617], [1.799, 3.466, 8.565], [5.679, 4.941, 7.392], [5.818, 0.955, 5.444], [8.396, 6.06, 11.82], [1.825, 1.175, 6.299], [6.712, 10.075, 10.938], [1.164, 7.209, 6.51], [4.845, 2.131, 5.995], [5.746, 4.946, 5.759], [6.439, 3.512, 9.672], [5.486, 2.955, 12.091], [1.703, 10.051, 6.304], [0.848, 1.426, 10.322], [1.862, 7.404, 12.541], [7.512, 6.406, 14.56], [8.039, 2.549, 11.709], [5.318, 7.782, 7.632], [0.31, 5.913, 7.084], [3.46, 8.271, 5.958], [2.177, 4.325, 12.175], [8.858, 8.914, 8.783], [5.643, 9.071, 8.566], [2.038, 6.14, 10.201], [2.117, 8.838, 8.383], [7.311, 4.863, 5.294], [4.976, 3.59, 5.243], [1.847, 2.175, 7.587], [2.095, 8.552, 6.785], [9.501, 7.539, 9.392], [7.571, 0.458, 9.86], [3.618, 1.19, 13.022], [9.296, 1.217, 6.125], [7.107, 7.736, 15.416], [3.032, 3.852, 9.546], [4.357, 10.012, 8.884], [9.771, 6.56, 8.109], [10.64, 1.387, 14.409], [6.4, 3.652, 8.076], [5.002, 7.804, 6.032], [8.697, 2.614, 5.549], [8.445, 6.851, 10.399], [8.28, 0.032, 5.575], [10.06, 0.415, 10.144], [8.8, 5.621, 15.03], [9.815, 5.571, 12.307], [8.897, 0.026, 9.045], [5.167, 1.449, 12.594], [0.281, 7.988, 10.3], [6.719, 10.214, 5.98], [3.318, 1.574, 5.721], [5.481, 2.404, 7.505], [0.848, 1.581, 11.908], [10.469, -0.146, 14.945], [8.514, 4.124, 6.106], [2.179, 0.64, 9.81], [6.064, 8.851, 5.355], [6.815, 3.47, 11.253], [7.139, 5.013, 11.686], [1.253, 4.799, 7.816], [1.689, 7.513, 10.951], [6.488, 1.97, 21.662], [1.334, 5.494, 19.536], [7.953, 1.968, 23.055], [0.738, 5.159, 17.691], [7.923, 1.573, 18.561], [1.235, 5.47, 21.666], [1.235, 8.975, 21.662], [1.238, 1.973, 21.672], [9.211, 8.983, 21.465], [3.999, 7.224, 23.421], [10.565, 3.914, 19.946], [10.629, 7.164, 19.85], [2.024, 9.021, 18.116], [6.805, 3.716, 23.484], [3.962, 8.984, 21.466], [9.394, 8.758, 19.387], [2.727, 0.439, 19.486], [3.997, 3.722, 23.432], [5.375, 7.218, 21.956], [7.958, 5.467, 23.054], [1.221, 4.044, 15.116], [1.56, 7.223, 23.474], [9.213, 1.971, 21.473], [5.369, 0.22, 21.954], [3.966, 2.083, 19.37], [5.233, 0.326, 19.862], [8.872, 7.463, 17.799], [10.619, 0.223, 21.957], [10.399, -0.05, 19.551], [4.551, 5.017, 15.654], [6.483, 0.352, 18.238], [6.81, 7.218, 23.48], [4.429, 5.418, 19.021], [6.88, 9.575, 14.368], [7.958, 8.972, 23.051], [1.249, 0.468, 18.112], [7.545, 9.268, 18.975], [3.278, 5.013, 17.157], [2.707, 5.47, 23.051], [6.485, 8.97, 21.666], [2.706, 1.972, 23.06], [9.245, 3.722, 23.428], [2.614, 1.677, 17.063], [1.554, 0.22, 23.484], [0.315, 10.046, 16.508], [8.638, 4.446, 17.664], [2.87, 6.799, 19.255], [0.284, 2.322, 17.75], [9.244, 0.22, 23.43], [0.559, 6.864, 15.602], [5.202, 3.72, 19.816], [9.641, 5.963, 16.818], [6.802, 0.22, 23.48], [6.475, 10.349, 16.185], [3.996, 0.223, 23.428], [1.557, 3.724, 23.486], [10.622, 7.223, 21.952], [9.229, 2.997, 18.766], [3.642, 8.914, 19.349], [10.621, 3.72, 21.96], [2.681, 3.812, 19.176], [9.212, 5.473, 21.468], [9.25, 7.224, 23.422], [3.965, 5.468, 21.468], [2.706, 8.975, 23.05], [3.962, 1.975, 21.474], [5.37, 3.717, 21.96], [4.887, 9.087, 17.871], [6.486, 5.466, 21.669], [1.85, 3.566, 16.941], [5.342, 7.16, 19.713], [5.132, 1.802, 17.741], [5.291, 8.674, 13.301], [6.553, 7.666, 17.763], [5.166, 6.55, 12.827], [1.981, 2.618, 13.584], [4.5, 1.126, 15.786], [3.911, 3.21, 15.11], [9.23, 1.021, 12.564], [3.489, 9.815, 15.244], [6.212, 5.433, 14.459], [1.068, 9.445, 14.156], [5.607, 5.748, 17.344], [8.91, 10.045, 14.468], [6.03, 0.966, 13.887], [7.664, 7.003, 13.009], [0.887, 5.817, 13.752], [7.631, 9.853, 12.237], [3.639, 6.328, 14.504], [2.81, 8.776, 10.765], [3.127, 9.444, 13.166], [2.081, 8.33, 16.089]]}, "notes_on_the_results": {"known_limit": "Where our DFT code holds a lanthanide's 4f shell in the core, it uses pslibrary's PAW files with an added f projector. That projector was set by agreement with VASP, so a repeat in VASP isn't wholly independent. "}, "run_times": ["melt and quench of 2 cells with the learned potential PET-MAD, 64 runs (164 atoms): 2,110 to 5,670 s each on 4 vCPUs (AMD EPYC, Intel Xeon).", "r²SCAN relaxation in VASP, 128 runs (164 atoms): 1,532 to 10,243 s each on 16 vCPUs (AMD EPYC, Intel Xeon).", "HSE06 single point in VASP, 4 runs (164 atoms): 1,679 to 2,540 s each on 16 vCPUs (AMD EPYC, Intel Xeon)."]}